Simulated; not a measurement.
{"formula": "CuInW2O8", "space_group": "C2/c", "property": "lattice thermal conductivity", "of": {"temperature_K": 300}, "method": {"name": "the phonons' Boltzmann equation with three-phonon, four-phonon and isotope scattering, and wave-like tunnelling between branches, on forces from r²SCAN", "program": "The DFT code, phono3py 4.13 and FourPhonon 1.3, with our own scripts for the force constants", "known_error": "In our test of r²SCAN near 300 K on 44 crystals that are bonded in three dimensions, it lay typically 13% above single crystals' measured values and 50% above polycrystals', and one in ten was off by a factor of 2."}, "notes": ["The conductivity is a mean over directions, for the perfect lattice as it is at 0 K, whether or not that survives to this temperature.", "The force constants were fitted to the forces in 70 randomly displaced supercells, with Born charges found by perturbation theory with r²SCAN.", "The strongest bonds set the cubic forces' share, which says little of a loosely held atom.", "The carriers' medians are weighted by the heat that each mode carries, and that of the free path needn't be the product of the other two. These medians follow whichever modes still carry the heat, so more scattering can raise them.", "The carriers' speed along a direction is only its part that way, and the figures that name no direction are of the mean.", "Branches are counted from the lowest at each wavevector.", "The phonons' mesh has 270 wavevectors, and a listed mode's share of the heat is that of all its equivalent wavevectors together. The modes nearest Γ also stand for the longer waves that the mesh misses, so their shares, and those of the lowest frequencies, depend on the mesh.", "Tunnelling between branches is in the conductivity, and is left out of the shares of the heat and of the medians.", "The grains' walls are taken to scatter every phonon. The values by axis within one grain have the bulk crystal's tunnelling.", "Wavevectors q are in the reciprocal axes of the conventional cell.", "The values leave out spin–orbit coupling.", "The remaining notes are on the crystal's structure and ground state.", "r²SCAN puts Cu's and Ag's filled d levels too high, so such a compound's gap is typically 0.8 to 1.5 eV too narrow, and can close."], "structure": {"cell": {"a": 9.583, "b": 11.667, "c": 4.97, "beta": 91.46}, "sites": [["Cu", "4e", 0, 0.1554, 0.25], ["In", "4e", 0, 0.6619, 0.25], ["W", "8f", 0.2412, 0.0883, 0.7474], ["O", "8f", 0.1187, 0.1877, 0.5963], ["O", "8f", 0.1292, 0.3178, 0.1024], ["O", "8f", 0.1454, 0.4474, 0.5618], ["O", "8f", 0.1419, 0.0502, 0.0563]], "relaxed_in": "r²SCAN", "starting_structure": "a measured one from the Crystallography Open Database"}, "values": {"conductivity_W_per_m_K": 3.3, "conductivity_by_axis_W_per_m_K": {"a": 2.7, "b": 2.3, "c": 4.9}, "isotopically_pure_conductivity_W_per_m_K": 3.3, "conductivity_in_100_nm_grains_W_per_m_K": 2.6, "conductivity_by_axis_within_one_100_nm_grain_W_per_m_K": {"a": 2.2, "b": 1.8, "c": 3.9}, "frequency_below_which_heat_is_carried_in_100_nm_grains_cm-1": {"50%": 63, "90%": 316}, "percent_of_heat_by_the_lowest_three_branches_in_100_nm_grains": 58, "lattice_thermal_diffusivity_mm2_per_s": 1.2, "isochoric_heat_capacity_MJ_per_m3_K": 2.71, "heat_carriers": {"median_free_path_nm": 19, "median_speed_km_per_s": 2.3, "median_lifetime_ps": 8.6, "percent_of_heat_capacity_that_carries_half_the_heat": 1.1}, "heat_carriers_along_the_best_direction": {"median_speed_km_per_s": 1.9, "median_lifetime_ps": 7.6, "percent_of_heat_capacity_that_carries_half_the_heat": 0.81}, "heat_carriers_along_the_worst_direction": {"median_speed_km_per_s": 1.8, "median_lifetime_ps": 12, "percent_of_heat_capacity_that_carries_half_the_heat": 0.3}, "frequency_below_which_heat_is_carried_cm-1": {"50%": 53, "90%": 274}, "percent_of_heat_by_frequency_cm-1": {"0 to 50": 45, "50 to 100": 32, "100 to 150": 5, "150 to 200": 4, "200 to 250": 2, "250 to 300": 3, "300 to 350": 2, "350 to 400": 2, "over 400": 5}, "percent_of_heat_by_branch": {"1": 25, "2": 24, "3": 17, "4": 3, "5": 3, "6": 2, "7 to 72": 25}, "modes_that_carry_the_most_heat": [{"branch": 3, "at": "q = (0, 0, 1/9)", "equivalent_wavevectors": 2, "frequency_cm-1": 43, "speed_km_per_s": 5.5, "lifetime_ps": 20, "percent_of_heat": 3.9}, {"branch": 1, "at": "q = (1/5, 1/3, 0)", "equivalent_wavevectors": 4, "frequency_cm-1": 27, "speed_km_per_s": 2.2, "lifetime_ps": 38, "percent_of_heat": 2.5}, {"branch": 2, "at": "q = (0, 0, 1/9)", "equivalent_wavevectors": 2, "frequency_cm-1": 22, "speed_km_per_s": 2.9, "lifetime_ps": 38, "percent_of_heat": 2.1}, {"branch": 2, "at": "q = (0, 1/3, 0)", "equivalent_wavevectors": 2, "frequency_cm-1": 29, "speed_km_per_s": 2.8, "lifetime_ps": 28, "percent_of_heat": 1.9}, {"branch": 1, "at": "q = (1/5, 1/3, −1/9)", "equivalent_wavevectors": 4, "frequency_cm-1": 32, "speed_km_per_s": 2.2, "lifetime_ps": 32, "percent_of_heat": 1.8}, {"branch": 3, "at": "q = (0, 1/3, 1/9)", "equivalent_wavevectors": 4, "frequency_cm-1": 59, "speed_km_per_s": 3.9, "lifetime_ps": 9.1, "percent_of_heat": 1.8}, {"branch": 3, "at": "q = (1/5, 0, −1/9)", "equivalent_wavevectors": 2, "frequency_cm-1": 51, "speed_km_per_s": 4.7, "lifetime_ps": 13, "percent_of_heat": 1.7}, {"branch": 3, "at": "q = (0, 1/3, 0)", "equivalent_wavevectors": 2, "frequency_cm-1": 41, "speed_km_per_s": 3.9, "lifetime_ps": 12, "percent_of_heat": 1.6}], "heat_capacity_weighted_anharmonic_linewidth_percent_of_frequency": 2.4, "cubic_forces_at_classical_thermal_displacements_percent_of_harmonic": 15, "four_phonon_percent_of_heat_carrying_phonons_scattering": 13, "tunnelling_percent_of_conductivity": 12}, "ground_state": {"method": "r²SCAN", "program": "dft", "energy_above_hull_meV_per_atom": 0, "magnetic_order": "none"}, "notes_on_the_results": {"notes": ["The conductivity would be 15% higher without four-phonon scattering, and unchanged in the relaxation-time approximation.", "Our own correction for the longest sound waves, which phono3py's mesh samples poorly, gives 12% of the conductivity.", "Tunnelling isn't calculated again for the mean values without four-phonon scattering, with one isotope of each element and in grains, but is held at 0.41 W/(m K).", "By the fitted force constants, the lowest optical mode at Γ is 66 cm⁻¹, with 36% of its kinetic energy on W, 31% on Cu and 27% on In; and the lowest mode of the waves that double the cell, at q = (1/2, 1/2, 0), is 46 cm⁻¹, with 52% of its kinetic energy on W, 16% on In, 16% on Cu and 16% on O.", "A separate calculation of its harmonic spectrum, by frozen waves, found no imaginary mode at its own wavevectors."]}, "run_times": {"this_property": ["Drawing of randomly displaced supercells: 3 s on 4 vCPUs (AMD EPYC).", "r²SCAN single point, 74 runs: from 15 s (72 atoms, 8 k-points) to 88 s (120 atoms, 12 k-points) on 16 vCPUs (AMD EPYC), summing to 47 min.", "r²SCAN DFPT permittivity and Born charges with their ground state (24 atoms, 80 k-points, further k-points of its own for the field's response): 4.1 min on 16 vCPUs (AMD EPYC).", "phono3py and FourPhonon, phonon Boltzmann transport with three-phonon scattering and randomly sampled four-phonon processes, after a fit of force constants to given forces (24 atoms, 270 three-phonon q-points): 7.7 min on 16 vCPUs (Intel Xeon).", "Together these used 16 vCPU-hours."]}}